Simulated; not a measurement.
{"formula": "Sc3ZrPt4", "space_group": "I4/mmm", "property": "relaxed structure and formation energy", "method": {"name": "r²SCAN", "program": "our DFT code", "known_error": "On alloys and other crystals with few anions or none in our tests, it missed measured formation enthalpies by 0.05 eV per atom and volumes by 1.5% on average. Its competing phases and elements may have used any of our builds. Put on one zero, their energies agreed within 0.13 meV per atom in nine of ten, but about one magnetic run in fifty ended in another state."}, "notes": ["A learned potential took the relaxation's first steps, and DFT finished it. No distortion of lower symmetry was looked for, except any that an order of spins or orbitals brings, so the crystal may be unstable against one.", "The values with spin–orbit coupling rest on a further run, with no atom moved. All the others leave it out. In our tests on six compounds, our DFT code and VASP differed by 0.01 eV per atom on average in the coupling's effect on the formation energy.", "The hull is built from a list of measured and predicted phases of these elements, in the same method. Most of those were relaxed by a learned potential and then loosely by DFT, which in a few left the potential's cell as it was.", "In our tests the cohesive energies of 22 transition metals missed by 0.4 eV per atom on average, and a compound carries its elements' errors in proportion.", "The states at the Fermi level are averaged over about 0.1 eV.", "A label such as Sc1 counts that element's sites, in the structure's order.", "The formation energy is relative to hcp Sc (ferromagnetic in r²SCAN, unlike the real metal; the moments lower that metal by about 40 meV per Sc atom), ω-Zr (lower in r²SCAN than its usual form) and fcc Pt.", "Our list of phases has no other structure of this formula, so none was compared."], "values": {"formation_energy_eV_per_atom": -1.22, "energy_above_hull_meV_per_atom": 72, "cohesive_energy_eV_per_atom": 6.28, "band_gap_eV": 0.0, "states_at_fermi_level_per_eV_per_atom": 0.69, "unenhanced_sommerfeld_coefficient_mJ_per_K2_per_mol_of_atoms": 1.63, "density_g_per_cm3": 11.59, "volume_Å3_per_atom": 18.02, "magnetic_order": "none", "formation_energy_with_spin_orbit_eV_per_atom": -1.198, "band_gap_with_spin_orbit_eV": 0.0, "states_at_fermi_level_with_spin_orbit_per_eV_per_atom": 0.66, "dimensions_of_bonding": 3, "is_polar": false, "nearest_neighbours_Å": {"Sc–Pt": 2.85, "Zr–Pt": 2.85}, "neighbours": {"Sc1": "8 Pt at 2.85 Å, 2 Sc at 3.28 Å and 4 Zr at 3.31 Å", "Sc2": "8 Pt (4 at 2.86 and 4 at 2.88 Å), 5 Sc (1 at 3.28 and 4 at 3.31 Å) and 1 Zr at 3.31 Å", "Zr": "8 Pt at 2.85 Å and 6 Sc at 3.31 Å", "Pt": "6 Sc (2 at 2.85, 2 at 2.86 and 2 at 2.88 Å), 2 Zr at 2.85 Å and 6 Pt (1 at 3.27, 4 at 3.31 and 1 at 3.32 Å)"}, "lowest_mixture_of_other_formulas": [{"formula": "ScPt", "space_group": "Cmcm", "share_of_atoms": 0.75, "formation_energy_eV_per_atom": -1.32, "structure_is_from": "OQMD"}, {"formula": "ZrPt", "space_group": "Cmcm", "share_of_atoms": 0.25, "formation_energy_eV_per_atom": -1.207, "structure_is_from": "the Materials Project"}], "energy_above_that_mixture_meV_per_atom": 72}, "structure": {"cell": {"a": 4.677, "c": 13.18}, "sites": [["Sc", "2a", 0, 0, 0], ["Sc", "4e", 0, 0, 0.2486], ["Zr", "2b", 0, 0, 0.5], ["Pt", "8g", 0, 0.5, 0.1239]], "relaxed_in": "r²SCAN", "before_relaxation": {"source": "a calculated one from the Alexandria database", "space_group": "I4/mmm", "cell": {"a": 4.701, "c": 13.241}, "sites": [["Sc", "2a", 0, 0, 0], ["Sc", "4e", 0, 0, 0.2487], ["Zr", "2b", 0, 0, 0.5], ["Pt", "8g", 0, 0.5, 0.1246]]}}, "notes_on_the_results": {"notes": ["The ScPt in the mixture lies 15 meV per atom below a measured form, which is in space group Pm-3m (COD 1523662).", "No lower state came from starting with parallel spins."]}, "run_times": {"relaxation_and_ground_state": ["The learned potential PET-MAD, first guess at the structure, which DFT may not use (8 atoms): 11 s on 4 vCPUs (AMD EPYC).", "Our DFT code, r²SCAN single point, 5 runs (8 atoms): from 8 s (243 k-points, light settings) to 17 s (800 k-points) on 4 vCPUs (AMD EPYC), summing to 57 s.", "Our DFT code, r²SCAN relaxation (8 atoms, 256 k-points, 5 steps): 15 s on 4 vCPUs (AMD EPYC).", "Our DFT code, r²SCAN relaxation (8 atoms, 800 k-points, 4 steps): 10 s on 16 vCPUs (AMD EPYC).", "Our DFT code, r²SCAN single point with band energies (8 atoms, 288 k-points, bands at 153 k-points): 20 s on 4 vCPUs (AMD EPYC).", "Our DFT code, r²SCAN single point with density of states (8 atoms, 147 k-points, 1,176-point k-mesh for the density of states): 16 s on 4 vCPUs (AMD EPYC).", "Our DFT code, r²SCAN+SOC single point with density of states (8 atoms, 147 k-points, 1,176-point k-mesh for the density of states): 16 s on 16 vCPUs (AMD EPYC).", "Together these used 15 vCPU-minutes."]}}